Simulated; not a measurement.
{"step": "CH3CH2OH* → CH3CH2O* + H*", "covered_by": "Me-amd*, 4 in the cell, or 2.5 a nm²", "abbreviations": {"Me-amd": "N,N'-dimethylacetamidinate, C4H9N2"}, "face": "Rh(111)", "about": "Part of a network of reactions for the thermal atomic layer deposition of Rh on itself. The slab was cut from the crystal at rev-vdW-DF2's lattice (a = 3.811 Å), and is 6.6 Å thick, with its lowest 50% of atoms held. In rev-vdW-DF2's tests of this slab with Cl, CO and an adatom, a finer k-mesh than the energies' moved an energy of adsorption by up to 0.01 eV (0.6%), a wider cell (where the site was the same) by 0.04 eV (2.1%), and more held layers by 0.06 eV (3.0%), where the percentages are of those energies' mean size. The clean slab has no moment in rev-vdW-DF2, but r²SCAN+rVV10 has a magnetic state that is 3 meV an atom lower, which isn't used.", "method": "Plane-wave PAW DFT in our DFT code. rev-vdW-DF2 made the structures and vibrations, from starts that learned potentials proposed, and r²SCAN+rVV10, optB88-vdW and RPBE are single points on those structures. optB88-vdW is close kin to rev-vdW-DF2, so their agreement shows little. RPBE has no dispersion, so it binds large fragments too weakly, to the slab and to each other. A star marks what is adsorbed. Energies are electronic, with no zero-point energy unless they say so. PET-MAD ran with D3 dispersion. The slab is Rh100, with its lowest 50 atoms held, in a cell of 1.57 nm² by 25 Å, with a dipole correction. Its k-mesh is 2×2 shifted for structures and 3×3 for energies, which are extrapolated from a Gaussian smearing of 0.2 eV. Each energy had a search for lower electronic states. rev-vdW-DF2's also tested for a magnet, and the other methods have spin only where it found one. In a bond or a structure the slab's atoms are marked (s) and the layer's (l), and z is from the slab's highest atom under the layer alone. Atoms count as bonded within 1.22 times the sum of their covalent radii plus 0.1 Å, and hollows of different stacking aren't told apart. Wavenumbers are with the slab held still, so by the reduced mass the stretch of a bond to one of its atoms is too low, by up to about half where that atom is much the lighter. The layer is held still too, so the stretch of a heavy atom's bond to one of its light atoms can be several times too low. The layer's copies are spectators, and whatever the equation names is added to them. Every structure has that same count, which stay whole on the slab but are arranged anew, and its energy is taken against the layer alone, as its own search arranged it, which needn't be the lowest way. What is added can squeeze the spectators into the rest of a small cell, which can cost more than on a wide face at this coverage. Only a metal atom that is added, bare or in a complex, may bond to spectators, and not if one of its ligands is their like. Any other bond to one counts as another species, and so as another step. Whether such a layer would form, or last at a process's temperature, isn't tested here. Each reactant and product is at its lowest found, in a cell of its own with the whole layer.", "the_layer_alone_in_rev-vdW-DF2": {"copies_by_their_bonds": {"N to 1 Rh (×2)": 4}}, "search": "The learned potential PET-MAD began 18 scans and 40 guesses with the bonds half made, tried tops in 64 further arrangements of the spectators, and refined the lowest. DFT tried 3 of its lowest paths, and a lower one may exist. Moves between sites, of the spectators too, are taken to be faster than the step.", "known_errors": ["Against 15 barriers of small molecules on Ru, Rh, Ir and NiAl, derived from measurements (three are those of functionals that match molecular beams, one of them RPBE), the mean absolute error was 0.41 eV (46% of the mean size) in rev-vdW-DF2, 0.50 (55%) in r²SCAN+rVV10, 0.35 (39%) in optB88-vdW and 0.16 (18%) in RPBE. On average rev-vdW-DF2 put the 7 from the gas 0.56 eV (77%) too low, the 5 splittings on the surface 0.29 eV (31%) too low and the 3 recombinations 0.28 eV (22%) too high. In rev-vdW-DF2, 29 differences between them of over 0.2 eV (0.87 on average) were 58% off, and 86% had the right sign. So rev-vdW-DF2 missed our pass mark (0.2 eV and 25%, with differences under 50% off and 85% right in sign). RPBE met it. Trends between faces are barely tested. No measured case had a halogen, a precursor or a large ligand, or was on Mo or a silicide.", "That check is of clean faces. Among spectators only two values were checked, water's binding among O on Ru and CO's barrier to burning among O on Rh (with 0.44 of a layer, against the measured 0.5), and the mean absolute error was 0.18 eV (20% of the mean size) in rev-vdW-DF2, 0.33 (37%) in r²SCAN+rVV10, 0.18 (21%) in optB88-vdW and 0.27 (30%) in RPBE. These are too few for a pass.", "A lower arrangement may exist. A fragment that is no step's reactant has seldom had such a start.", "Of 161 random states and tops on covered faces, a search twice as long from another seed found one lower by over 0.1 eV for 29 (18%), by 1.12 eV at most, and only a higher one for 25. It found one for 1 of the 2 that had none.", "In 14 random cases with no spin in the narrower cells, VASP's r²SCAN+rVV10 gave the saddles' heights over their two ends within 0.008 eV of this program's on average (1.0% of their mean size), and 0.04 eV at worst."], "outcome": "The top is a saddle that was converged on DFT's forces, with a negative curvature along its mode. DFT relaxations from its two sides gave the structures before and after it. Those could stop at 0.05 eV/Å, so either may be a shelf and no true minimum.", "top_above_the_reactants_eV": {"covered": {"rev-vdW-DF2": 0.73, "r²SCAN+rVV10": 0.68, "optB88-vdW": 0.78, "RPBE": 1.04, "range": "0.36 eV, 45% of their mean size (0.10 eV without RPBE)"}, "clean": {"rev-vdW-DF2": 0.8, "r²SCAN+rVV10": 0.84, "optB88-vdW": 0.85, "RPBE": 0.95}}, "top_above_the_free_molecule_eV": {"covered": {"rev-vdW-DF2": -0.09, "r²SCAN+rVV10": -0.25, "optB88-vdW": -0.18, "RPBE": 1.36, "range": "1.61 eV, 343% of their mean size (0.16 eV without RPBE)", "signs": "differ, but only by RPBE's"}, "clean": {"rev-vdW-DF2": 0.05, "r²SCAN+rVV10": -0.1, "optB88-vdW": 0.04, "RPBE": 1.0}}, "top_above_the_products_eV": {"covered": {"rev-vdW-DF2": 0.83, "r²SCAN+rVV10": 0.99, "optB88-vdW": 0.82, "RPBE": 0.77, "range": "0.22 eV, 26% of their mean size (0.17 eV without RPBE)"}, "clean": {"rev-vdW-DF2": 1.04, "r²SCAN+rVV10": 1.19, "optB88-vdW": 1.04, "RPBE": 0.97}}, "reaction_energy_eV": {"covered": {"rev-vdW-DF2": -0.1, "r²SCAN+rVV10": -0.3, "optB88-vdW": -0.04, "RPBE": 0.28, "range": "0.58 eV, 322% of their mean size (0.26 eV without RPBE)", "signs": "differ, but only by RPBE's"}, "clean": {"rev-vdW-DF2": -0.24, "r²SCAN+rVV10": -0.34, "optB88-vdW": -0.19, "RPBE": -0.02}}, "rise_of_the_top_from_the_clean_face_eV": {"rev-vdW-DF2": -0.14, "r²SCAN+rVV10": -0.15, "optB88-vdW": -0.22, "RPBE": 0.36, "range": "0.58 eV, 267% of their mean size (0.08 eV without RPBE)", "signs": "differ, but only by RPBE's"}, "rates": {"about": "By transition-state theory, at kT/h over the highest in free energy of the top and the two sides, with no tunnelling, diffusion or count of equivalent paths. Where two fragments meet, a constant is per site, and is to be multiplied by both coverages. The adsorbate's atoms vibrate harmonically on a rigid slab, with imaginary modes and those under 50 cm⁻¹ raised to that, which understates the entropy of what is loosely bound. They leave out the layer's own vibrations and the entropy of its arrangements.", "°C": [200, 300, 400], "forward": {"rev-vdW-DF2_zero_point_change_to_the_top_eV": -0.21, "rev-vdW-DF2_prefactor_over_the_top_at_300_°C_per_s": "7.8e+11", "log10_rate_constant_per_s": {"rev-vdW-DF2": [6.3, 7.3, 8.0], "r²SCAN+rVV10": [6.8, 7.7, 8.4], "optB88-vdW": [5.8, 6.9, 7.6], "RPBE": [3.0, 4.6, 5.7], "range": [3.8, 3.1, 2.7], "range_without_RPBE": [1.0, 0.8, 0.8]}}, "backward": {"rev-vdW-DF2_zero_point_change_to_the_top_eV": -0.09, "rev-vdW-DF2_prefactor_over_the_top_at_300_°C_per_s": "9.5e+12", "log10_rate_constant_per_s": {"rev-vdW-DF2": [5.1, 6.5, 7.5], "r²SCAN+rVV10": [3.4, 5.1, 6.3], "optB88-vdW": [5.2, 6.6, 7.6], "RPBE": [5.7, 7.1, 8.0], "range": [2.3, 2.0, 1.7], "range_without_RPBE": [1.8, 1.5, 1.3]}}, "from_the_gas": {"about": "Of an ideal gas that is trapped at every collision, and then either leaves or takes this step, on 15 sites a nm². It assumes a free way to where the path begins, which may be a ready hole in the layer, so the real chance may be orders of magnitude lower.", "collisions_per_site_and_s_at_10_Pa": [12000.0, 11000.0, 10000.0], "log10_chance_per_collision_if_the_way_in_is_free": {"rev-vdW-DF2": [-1.6, -2.0, -2.3], "r²SCAN+rVV10": [-0.2, -0.7, -1.1], "optB88-vdW": [-0.7, -1.2, -1.6], "RPBE": [-17.1, -14.8, -13.2], "range": [16.9, 14.1, 12.1], "range_without_RPBE": [1.4, 1.3, 1.2]}}}, "in_rev-vdW-DF2": {"apart": {"CH3CH2OH*": "no bond to the slab", "CH3CH2O*": "O to 3 Rh", "H*": "H to 3 Rh"}, "along_the_path": {"before": {"eV_against_the_top_on_the_structures_mesh": -0.75, "parting_O8–H9_Å": 0.99, "bonded": "no bond to the slab"}, "top": {"eV_against_the_top_on_the_structures_mesh": 0.0, "parting_O8–H9_Å": 1.54, "bonded": "O to 1 Rh; H to 1 Rh"}, "after": {"eV_against_the_top_on_the_structures_mesh": -0.66, "parting_O8–H9_Å": 2.94, "bonded": "O to 2 Rh; H to 3 Rh"}}, "at_the_top": {"bonds_to_the_slab_Å": {"O8–Rh(s)": [2.16], "H9–Rh(s)": [1.68]}, "own_bonds_Å": {"C1–H2": 1.11, "C1–H3": 1.1, "C1–H4": 1.1, "C1–C5": 1.52, "C5–H6": 1.11, "C5–H7": 1.13, "C5–O8": 1.41}, "bader_charge_e": -0.35, "bader_charges_e": {"C1": 0.01, "H2": 0.02, "H3": -0.03, "H4": -0.02, "C5": 0.53, "H6": -0.03, "H7": -0.01, "O8": -0.96, "H9": 0.13}, "work_function_eV": {"the_layer_alone": 3.09, "with_it": 3.16}, "wavenumbers_cm-1": "414i 90 95 125 172 223 318 354 420 557 756 864 991 1060 1094 1118 1227 1308 1335 1386 1403 1421 2559 2817 2872 2949 2978", "to_the_nearest_spectators_Å": ["O8–H(l) 2.37", "H9–H(l) 2.44", "H2–C(l) 2.72"], "structure_Å": "C1 0.00 0.00 3.20; H2 -0.23 0.68 2.36; H3 -0.77 0.14 3.98; H4 0.98 0.29 3.62; C5 0.05 -1.44 2.71; H6 0.26 -2.13 3.55; H7 0.92 -1.54 2.01; O8 -1.15 -1.84 2.09; H9 -0.75 -3.04 1.21; Rh(s) -1.39 -1.43 -0.01; Rh(s) -0.04 -3.79 -0.12; H(l) -2.84 -0.65 3.24; H(l) -1.24 -4.44 3.15; C(l) -0.01 3.37 2.68"}}, "notes": ["CH3CH2OH* is bound differently on the clean face (O to 1 Rh), so the two faces' values are of unlike states.", "Some of the clean face's values are from a cell of another width.", "In RPBE the reactant lies above the free molecule at this structure, so barriers and rates from that state mean little there."], "doubts": ["The barrier to getting through the layer from the gas has no estimate here, and may be what limits this step."], "run_times": ["a search for a fragment's layers with the learned potential PET-MAD (220 atoms): 6,507 s on 16 vCPUs (AMD EPYC).", "anneals by molecular dynamics, and relaxations with a learned potential, and not DFT (160 atoms): 91 s on one shared H100.", "relaxations with a learned potential, and not DFT (160 atoms): 2 s on one shared H100.", "rev-vdW-DF2 relaxation of a slab in our DFT code, 4 runs (160 atoms): 304 to 665 s each on 16 vCPUs (AMD EPYC).", "rev-vdW-DF2 single point on a slab in our DFT code, with a search for lower electronic states, 3 runs (160 to 169 atoms): 145 to 1,495 s each on 16 vCPUs (AMD EPYC, Intel Xeon).", "a search for a fragment's poses with the learned potential PET-MAD (109 atoms): 846 s on 16 vCPUs (AMD EPYC).", "a search for a step's saddles with the learned potential PET-MAD, 2 runs (109 to 169 atoms): 1,292 to 2,840 s each on 16 vCPUs (AMD EPYC, Intel Xeon).", "a search for a fragment's poses among spectators with the learned potential PET-MAD (169 atoms): 914 s on 16 vCPUs (Intel Xeon).", "rev-vdW-DF2 search for a saddle and its ends in our DFT code, with the learned potential PET-MAD choosing the steps (169 atoms): 6,564 s on 16 vCPUs (Intel Xeon).", "r²SCAN+rVV10 single point on a slab in our DFT code, with a search for lower electronic states, 2 runs (160 to 169 atoms): 426 to 479 s each on 16 vCPUs (AMD EPYC).", "optB88-vdW single point on a slab in our DFT code, with a search for lower electronic states, 2 runs (160 to 169 atoms): 123 to 124 s each on 16 vCPUs (AMD EPYC).", "RPBE single point on a slab in our DFT code, with a search for lower electronic states, 2 runs (160 to 169 atoms): 77 to 175 s each on 16 vCPUs (AMD EPYC).", "rev-vdW-DF2 force constants of an adsorbate by finite differences in our DFT code, 2 runs (169 atoms): 2,121 to 3,662 s each on 16 vCPUs (Intel Xeon)."]}